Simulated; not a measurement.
{"series": "Permittivity and gap: rock-salt MgO with 1 Zr for Mg in 16 formula units, made neutral, in the lowest arrangement found, stress-free", "what_changes": "what makes it neutral", "about": "These values are gathered from the members' own records, and the series may have further members that aren't given here. A pair of members is compared in the methods that have both. The methods disagree on it if two put it in opposite orders, each by more than any stated margin, and it's otherwise too close to tell if one is within that margin. Signs are counted likewise. A percentage is null where the mean size is within the margin. Agreement between methods doesn't show that they're right.", "quantities": [{"quantity": "1000 over the mean static permittivity", "methods_and_checks": ["DFT in VASP at 0 K, in small ordered cells, from structures that the learned potential PET-MAD proposed. Each functional has its own relaxations. Of the checks against measurements that bear on such cells, r²SCAN+rVV10 passed 2 and missed 1, as the members' records say. It missed the check of changes with doping and alloying. A doped cell is one arrangement in one shape of cell, either of which can decide the sign of a change. Measured films of about Mg₁₃Be₃O₁₆ have a permittivity of 18 (Lee and others), nearly twice MgO's, which this method misses: r²SCAN+rVV10 gives about 9.6, against MgO's 9.5."], "members": [{"member": "1 Mg vacancy", "r²SCAN+rVV10": 88.6, "PBEsol": 83.1, "LDA": 88.8}, {"member": "2 Li for Mg", "note": "By formal charges, its ions' shifts give a polarisation in µC/cm² of 0.9 in r²SCAN+rVV10, 0.9 in PBEsol and 1 in the LDA.", "r²SCAN+rVV10": 85.4, "PBEsol": 79.5, "LDA": 85.0}], "agreement": {"margin": 0.7, "all methods": {"on_each_member's_sign": {"agree": 2, "disagree": 0}, "on_each_pair's_order": {"agree": 1, "disagree": 0}}, "PBEsol against r²SCAN+rVV10": {"on_each_member's_sign": {"agree": 2, "disagree": 0}, "on_each_pair's_order": {"agree": 1, "disagree": 0}, "mean_difference": -5.7, "mean_absolute_difference_as_percent_of_the_mean_size": 6.6, "mean_absolute_difference_in_changes_between_members_as_percent_of_their_mean_size": 12.5}, "LDA against r²SCAN+rVV10": {"on_each_member's_sign": {"agree": 2, "disagree": 0}, "on_each_pair's_order": {"agree": 1, "disagree": 0}, "mean_difference": -0.1, "mean_absolute_difference_as_percent_of_the_mean_size": 0.3, "mean_absolute_difference_in_changes_between_members_as_percent_of_their_mean_size": 18.8}}}, {"quantity": "the permittivity between fields of ±1 MV/cm along the most polarisable axis", "methods_and_checks": ["DFT in VASP at 0 K, in small ordered cells, from structures that the learned potential PET-MAD proposed. Each functional has its own relaxations. For such cells it has no check against measurements. A doped cell is one arrangement in one shape of cell, either of which can decide the sign of a change."], "members": [{"member": "1 Mg vacancy", "r²SCAN+rVV10": 11.5, "PBEsol": 12.2, "LDA": 11.4}, {"member": "2 Li for Mg", "r²SCAN+rVV10": 11.9, "PBEsol": 12.8, "LDA": 12.0}], "agreement": {"margin": 0.4, "all methods": {"on_each_member's_sign": {"agree": 2, "disagree": 0}, "on_each_pair's_order": {"agree": 0, "disagree": 0, "too_close_to_tell": 1}}, "PBEsol against r²SCAN+rVV10": {"on_each_member's_sign": {"agree": 2, "disagree": 0}, "on_each_pair's_order": {"agree": 0, "disagree": 0, "too_close_to_tell": 1}, "mean_difference": 0.8, "mean_absolute_difference_as_percent_of_the_mean_size": 6.8, "mean_absolute_difference_in_changes_between_members_as_percent_of_their_mean_size": 50.0}, "LDA against r²SCAN+rVV10": {"on_each_member's_sign": {"agree": 2, "disagree": 0}, "on_each_pair's_order": {"agree": 0, "disagree": 0, "too_close_to_tell": 1}, "mean_difference": 0.0, "mean_absolute_difference_as_percent_of_the_mean_size": 0.9, "mean_absolute_difference_in_changes_between_members_as_percent_of_their_mean_size": 50.0}}}, {"quantity": "the gap, in eV", "methods_and_checks": ["DFT in VASP at 0 K, in small ordered cells, from structures that the learned potential PET-MAD proposed. Each functional has its own relaxations, but for the hybrids and any G₀W₀, which are on the r²SCAN+rVV10 structures. Of the checks against measurements that bear on such cells, HSE06 passed 1 and missed none, as the members' records say. A doped cell is one arrangement in one shape of cell, either of which can decide the sign of a change."], "members": [{"member": "1 Mg vacancy", "r²SCAN+rVV10": 5.45, "PBEsol": 4.54, "LDA": 4.88, "HSE06": 6.5, "dielectric-dependent hybrid": 7.75}, {"member": "2 Li for Mg", "r²SCAN+rVV10": 5.24, "PBEsol": 4.71, "LDA": 4.71, "HSE06": 6.44, "dielectric-dependent hybrid": 7.69}], "agreement": {"margin": 0.02, "all methods": {"on_each_member's_sign": {"agree": 2, "disagree": 0}, "on_each_pair's_order": {"agree": 0, "disagree": 1}}, "PBEsol against r²SCAN+rVV10": {"on_each_member's_sign": {"agree": 2, "disagree": 0}, "on_each_pair's_order": {"agree": 0, "disagree": 1}, "mean_difference": -0.72, "mean_absolute_difference_as_percent_of_the_mean_size": 13.5, "mean_absolute_difference_in_changes_between_members_as_percent_of_their_mean_size": 181.0}, "LDA against r²SCAN+rVV10": {"on_each_member's_sign": {"agree": 2, "disagree": 0}, "on_each_pair's_order": {"agree": 1, "disagree": 0}, "mean_difference": -0.55, "mean_absolute_difference_as_percent_of_the_mean_size": 10.3, "mean_absolute_difference_in_changes_between_members_as_percent_of_their_mean_size": 19.0}, "HSE06 against r²SCAN+rVV10": {"on_each_member's_sign": {"agree": 2, "disagree": 0}, "on_each_pair's_order": {"agree": 1, "disagree": 0}, "mean_difference": 1.12, "mean_absolute_difference_as_percent_of_the_mean_size": 21.0, "mean_absolute_difference_in_changes_between_members_as_percent_of_their_mean_size": 71.4}, "dielectric-dependent hybrid against r²SCAN+rVV10": {"on_each_member's_sign": {"agree": 2, "disagree": 0}, "on_each_pair's_order": {"agree": 1, "disagree": 0}, "mean_difference": 2.38, "mean_absolute_difference_as_percent_of_the_mean_size": 44.4, "mean_absolute_difference_in_changes_between_members_as_percent_of_their_mean_size": 71.4}}}]}